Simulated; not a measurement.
{"formula": "InCrSnF6", "space_group": "P3m1", "property": "piezoelectric response", "method": {"name": "r²SCAN+U+rVV10 (U = 1 eV on Cr), from the Berry phases and stresses of strained cells, the Born charges and the vibrations at Γ, at 0 K, with those charges from Berry phases, and with the electronic permittivity in HSE06, in its magnetic order and averaged over that order's domains", "program": "dft", "known_error": "In our tests of r²SCAN on three crystals like wurtzite, d₃₃ was 2 to 20% from the measured one, and a soft crystal's coefficients, or those whose electrons' and atoms' parts largely cancel, can be much further off; none of those tests was on a magnet."}, "notes": ["Perturbation theory here doesn't take r²SCAN with spin, so the electronic permittivity, on which k² and g rest in part, is HSE06's. In our tests HSE06's electronic permittivity was 5% below the measured one in MnO, and 7 to 25% below PBEsol+U's in four oxides.", "The coefficients are the independent ones of one structural domain, in Voigt's notation, with x along a and y in the plane of a and b. e is for a held strain, and d for a free crystal. Both change sign in the inverted crystal.", "The values leave out spin–orbit coupling.", "The remaining notes are on the crystal's structure and ground state.", "In our tests on five chlorides and bromides, the gap in r²SCAN with a U was up to 1.5 eV too narrow. We have tested no fluoride, whose gap may be several eV too narrow.", "r²SCAN+U+rVV10 can choose the wrong magnetic order, or give one to a crystal that really has none."], "caution": "Some of these results are doubtful; see the notes after them.", "structure": {"cell": {"a": 5.739, "c": 4.878}, "sites": [["In", "1a", 0, 0, 0], ["Cr", "1b", "1/3", "2/3", 0.4353], ["Sn", "1c", "2/3", "1/3", 0.5207], ["F", "3d", 0.1749, 0.8251, 0.6472], ["F", "3d", 0.5016, 0.4984, 0.2263]], "relaxed_in": "r²SCAN+U+rVV10 (U = 1 eV on Cr)", "starting_structure": "a calculated one from the Alexandria database"}, "values": {"largest_longitudinal_e_C_per_m2": null, "largest_longitudinal_d_pC_per_N": null, "largest_shear_d_pC_per_N": null, "size_of_hydrostatic_d_pC_per_N": null, "largest_longitudinal_g_mV_m_per_N": null, "largest_thickness_coupling_k2_percent": null, "largest_shear_thickness_coupling_k2_percent": null, "largest_clamped_film_e31f_C_per_m2": null, "largest_harvesting_figure_GPa": null, "e_C_per_m2": null, "d_pC_per_N": null}, "ground_state": {"method": "r²SCAN+U+rVV10", "program": "dft", "energy_above_hull_meV_per_atom": 69, "magnetic_order": "ferromagnetic", "kind_of_order_is_decided_in_this_method": false}, "notes_on_the_results": {"notes": ["The numbers that follow are only as calculated, and are too unsure to count as results. A small error in the forces would change the coefficients e by more than a quarter, mostly through the vibration at 38 cm⁻¹. That vibration's kinetic energy is 69% F and 29% Sn.", "Piezoelectric stress coefficients, with x along a and y in the plane of a and b: e₁₅ = −0.22, e₂₂ = 0.89, e₃₁ = −0.64 and e₃₃ = −0.48 C/m². Strain coefficients, for a free crystal, as calculated but too unsure to count: d₁₅ = −4.6, d₂₂ = 35.4, d₃₁ = −3.8 and d₃₃ = −19.2 pC/N.", "Elastic constants, with the atoms free and no field: C₁₁ = 63.4, C₁₂ = 38.5, C₁₃ = 13.1, C₃₃ = 19.9, C₄₄ = 16.3 and C₁₄ = 2.1 GPa.", "The longitudinal e is largest in size along (x, y, z) = (0.00, −0.94, 0.35), at −1.09 C/m². Of that, +0.15 comes from the electrons with the atoms held, and −1.24 from the atoms' shifts, to which the vibration at 38 cm⁻¹ (69% F and 29% Sn, by kinetic energy) gives −0.86.", "A plate's most nearly longitudinal thickness vibration has a coupling k² of up to 14.2%, with the plate's normal along c. Along it, the stiffness against stretching is 20 GPa. A shear thickness vibration's k² is too unsure to count as a result, since a small error in the forces would change it by more than a quarter.", "A clamped film's transverse coefficient e₃₁,f is too unsure to count as a result, since a small error in the forces would change it by more than a quarter.", "The strain coefficients d are too unsure to count one by one, since together they would change by more than a quarter with C₁₁, C₂₂, … C₆₆ each 1 GPa stiffer and the vibrations stiffer by their likely error. Most of that change comes from the vibrations, the lowest of which is at 38 cm⁻¹. So stiffened, the largest longitudinal d would be 19.7 pC/N and the largest shear coefficient would be 36.7 pC/N. A plate's largest voltage coefficient g is less sensitive, and is 228 mV m/N in size, with the field along c. The hydrostatic coefficient, which is the polarisation that an equal pressure on all sides gives, is less sensitive, and is 26.8 pC/N in size. For a field along the polar axis, in whichever sense gives the larger result, the least of the three principal strain coefficients is 3.8 pC/N, so the crystal swells in every direction.", "Those oversensitive figures came out as follows: the shear k² 9.7%, e₃₁,f 1.40 C/m², e₃₁,f²/ε 5.7 GPa, the largest longitudinal d 35.8 pC/N and the largest shear coefficient 71.0 pC/N.", "A comparison in PBEsol, with a U of 2.8 eV on Cr, without dispersion forces, on the crystal relaxed again, gave no result. A vibration at Γ is imaginary, at 44i cm⁻¹, so in PBEsol+U the crystal would distort, unless zero-point motion or heat holds it. The response to a strain is given only at a minimum. That vibration's kinetic energy is 100% F. Moving the atoms along the vibration at 44i cm⁻¹ would lower the space group to P3. That relaxation, and any run in PBEsol with phonons or Berry phases, count in this record's times, but not in its values.", "The remaining notes are on the crystal's structure and ground state.", "The crystal's relaxation began in space group P3 with 9 atoms in the primitive cell, and ended within 0.03 Å of the higher symmetry of space group P3m1.", "The magnetic order is undecided, since the lowest states are too close to rank with confidence.", "The gap depends on the order: in r²SCAN+U+rVV10 and on the same k-points, another state, with opposed spins and no net moment, has a gap that is 0.14 eV wider."]}, "run_times": {"this_property": ["r²SCAN+U+rVV10 finite-difference Γ-point phonons with their ground state (9 atoms, 150 k-points, spin-polarised): 2.9 min on 16 vCPUs (Intel Xeon).", "r²SCAN+U+rVV10 single point with Berry-phase polarisation, 2 runs (9 atoms, spin-polarised): 20 s (150 k-points) and 24 s (5×5×5 k-mesh) on 4 vCPUs (Intel Xeon).", "r²SCAN+U+rVV10 single point with Berry-phase polarisation, 22 runs (9 atoms, spin-polarised): from 11 s (5×5×5 k-mesh) to 24 s (150 k-points) on 16 vCPUs (Intel Xeon), summing to 6.5 min.", "HSE06 single point (9 atoms, 36 k-points, spin-polarised): 35 s on 16 vCPUs (Intel Xeon).", "HSE06 DFPT permittivity and Born charges with their ground state (9 atoms, 36 k-points, further k-points of its own for the field's response, spin-polarised): 4.5 min on 16 vCPUs (Intel Xeon).", "PBEsol+U single point (9 atoms, 80 k-points, spin-polarised): 10 s on 4 vCPUs (Intel Xeon).", "PBEsol+U relaxation, 2 runs (9 atoms, 80 k-points, spin-polarised): 14 s (2 steps) and 43 s (10 steps) on 4 vCPUs (Intel Xeon).", "PBEsol+U relaxation (9 atoms, 324 k-points, spin-polarised, 2 steps): 12 s on 16 vCPUs (Intel Xeon).", "PBEsol+U single point with band energies, 2 runs (9 atoms, 324 k-points, spin-polarised): 13 s (bands at 63 k-points) and 15 s (bands at 95 k-points) on 16 vCPUs (Intel Xeon).", "PBEsol+U single point with band energies (9 atoms, 324 k-points, bands at 48 k-points, spin-polarised): 44 s on 4 vCPUs (Intel Xeon).", "PBEsol+U DFPT Γ-point phonons, permittivity and Born charges with their ground state (9 atoms, 5×5×5 k-mesh, further k-points of its own for the field's response, spin-polarised): 48 s on 16 vCPUs (Intel Xeon).", "Together these used 4.4 vCPU-hours."]}}